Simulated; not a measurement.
{"formula": "Ca6RuGa2", "space_group": "P-62m", "property": "magnetic ground state among collinear orders", "method": {"name": "r²SCAN", "program": "dft", "known_error": "On metals with no moment on V to Ni or in an f shell in our tests, it told rightly whether a magnet has a net moment or is an antiferromagnet in 4 of 7, gave moments to 7 of 18 that have no magnetic order, and made weak magnets' moments several times too large. Its competing phases and elements may have used any of our builds. Put on one zero, their energies agreed within 0.13 meV per atom in nine of ten, but about one magnetic run in fifty ended in another state."}, "notes": ["The moments are spins alone, and a site's is that within a sphere whose radius is about 0.4 of its atom's shortest bond."], "caution": "Some of these results are doubtful; see the notes after them.", "structure": {"cell": {"a": 8.333, "c": 4.176}, "sites": [["Ca", "3f", 0.4046, 0, 0], ["Ca", "3g", 0.7601, 0, 0.5], ["Ru", "1a", 0, 0, 0], ["Ga", "2d", "1/3", "2/3", 0.5]], "relaxed_in": "r²SCAN", "starting_structure": "a calculated one from the Alexandria database"}, "values": {"magnetic_order": "ferromagnetic", "kind_of_order_is_decided_in_this_method": false, "net_moment_μB_per_formula_unit": 0.3, "magnetisation_T": 0.014, "site_moments_μB": {"Ru": 0.08, "Ga": 0.08}, "spin_polarisation_at_fermi_level_percent": -8, "list_of_orders": [{"order": "parallel spins", "energy_meV_per_magnetic_atom": 0}, {"order": "no moments", "energy_meV_per_magnetic_atom": 4.6}]}, "ground_state": {"method": "r²SCAN", "program": "dft", "energy_above_hull_meV_per_atom": 98}, "notes_on_the_results": {"notes": ["By their coarse meshes of k-points, the list's energies can be several meV off.", "The polarisation is averaged over about 0.1 eV, and is negative since it favours the minority spin.", "The magnetic order is undecided, since the lowest states are too close to rank with confidence. One of them has no moments, and the values are for another. DFT often gives a metal weak moments that the real one lacks, so this one's may not be real.", "No state is clearly lower than this one, of those found from six collinear starts. The list's distances and energies, per Ru, are from rougher runs with fewer k-points, on the structure relaxed from parallel spins. With the full k-points, and relaxed only where that promised a gain, the best other state lies 1.4 meV per Ru higher. Most of the moment lies outside the spheres of the atoms that count as magnetic, so these energies aren't couplings between those atoms' spins. One rougher run, whose opposed spins are slight within the atomic spheres, ended 1.0 meV per Ru below parallel spins, and isn't counted among the other states."]}}